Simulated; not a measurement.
{"formula": "MgHg2Se3", "space_group": "Imm2", "property": "point defect", "of": {"defect": "Mg vacancy"}, "method": {"name": "r²SCAN+rVV10 supercell at one k-point, searched from several starting structures in PBEsol, corrected for its size, and set against HSE06's band edges", "program": "VASP 6.6.1, with our DFT code for the band edges and the permittivity, and pydefect 0.10.1 for the correction"}, "caution": "Some of these results are doubtful; see the notes after them.", "values": {"host_band_gap_eV": 0.97, "stable_charges": [4, 2, 0, -2], "further_charges_may_be_stable": true, "transition_levels": [{"charges": "+4/+2", "above_valence_band_eV": 0.14, "below_conduction_band_eV": 0.83}, {"charges": "+2/0", "above_valence_band_eV": 0.44, "below_conduction_band_eV": 0.53}, {"charges": "0/-2", "above_valence_band_eV": 0.49, "below_conduction_band_eV": 0.48}], "formation_energy_with_fermi_level_at_valence_band_top_eV": {"+4": 0.35, "+3": 0.82, "+2": 0.63, "+1": 1.53, "0": 1.52, "-2": 2.5}, "formation_energy_with_fermi_level_in_mid_gap_eV": 1.52, "growth_for_these_energies": {"favours_the_defect": "most", "chemical_potentials_from_elements_at_0_K_eV": {"Mg": -2.88}, "in_equilibrium_with": ["the phases into which the crystal would decompose, in its place", "solid MgSe from the Materials Project", "solid MgSe₂ from the Materials Project"]}, "opposite_growth": {"chemical_potentials_from_elements_at_0_K_eV": {"Mg": -2.44}, "in_equilibrium_with": ["the phases into which the crystal would decompose, in its place", "elemental Hg", "solid HgSe from the Materials Project", "solid MgSe from the Materials Project"], "adds_to_formation_energy_eV": 0.44}}, "structure": {"cell": {"a": 4.314, "b": 12.865, "c": 6.041}, "sites": [["Mg", "2a", 0, 0, 0], ["Hg", "4d", 0, 0.3343, 0.0058], ["Se", "2b", 0, 0.5, 0.2712], ["Se", "4d", 0, 0.1619, 0.2479]], "relaxed_in": "r²SCAN+rVV10", "starting_structure": "a calculated one from the Alexandria database"}, "ground_state": {"method": "r²SCAN+rVV10", "program": "our DFT code", "energy_above_hull_meV_per_atom": 36, "magnetic_order": "none"}, "notes_on_the_results": {"notes": ["Charges from +4 to −2 were calculated, in a supercell of 48 atoms whose images lie 10.5 Å apart. There, at one mean-value k-point, away from Γ, VASP relaxed 34 defect structures with PBEsol, and then, with r²SCAN+rVV10, the best at each charge that the defect held. A relaxation stops, often at its first step in the second functional, once it is predicted to gain under 4 meV more in the first or 8 meV in the second, and that gain is counted. One that runs out of steps may have up to 50 meV left. The size correction (after Kumagai and Oba) uses a static permittivity of 14.3 to 16.9 by axis, from our DFT code's perturbation theory with r²SCAN. That functional gives this crystal a direct gap of only 0.53 eV, so the permittivity is a rough one, from a coarse k-mesh that avoids the points of high symmetry.", "Aligned by the mean electrostatic potential, HSE06's valence-band top lies 0.26 eV below r²SCAN+rVV10's, and its conduction-band bottom 0.23 eV above r²SCAN+rVV10's, whose gap is 0.48 eV with the supercell's settings. These values leave out spin–orbit coupling, which narrows the ground state's gap by 0.08 eV. Unless it is said below, a deep level stays put while those edges move, so its depth changes by that edge's shift.", "The level (+4/+2) takes more than one electron at once (negative U), and there the charge +3 lies 0.32 eV higher. The level (+2/0) takes more than one electron at once (negative U), and there the charge +1 lies 0.45 eV higher. The level (0/−2) takes more than one electron at once, but there the charge −1 lies 0.07 eV higher with its hole self-trapped (and its self-interaction taken out), so near that a negative U isn't shown.", "At a charge of −2, its 4 nearest Se (at first 2.56 Å away) move about 0.25 Å inwards. At a charge of 0, its 4 nearest Se (at first 2.56 Å away) move by 0.2 to 0.7 Å inwards, and two Se have formed a bond of 2.41 Å. At a charge of +2, one Se atom nearby moves 2.3 Å, into the empty site, and then has 2 Se at 2.40 Å. At a charge of +4, one Se atom nearby moves 2.0 Å towards the site, and then has 2 Se at 2.29 to 2.42 Å, while one other Se atom moves 2.0 Å towards the site, and 4 atoms have between them formed 3 Se–Se bonds of 2.29 to 2.42 Å.", "These energies put the crystal 36 meV per atom above its competing phases of other formulas, so it is taken as level with them, which narrows the chemical potentials' range or fixes them.", "At a charge of +4 the defect can capture an electron from the conduction-band bottom, which frees 0.50 eV. Its luminescence isn't settled, since with the atoms held the charge of +3 didn't stay on the defect, so these numbers are only for information. The atoms then rearrange, by 28.7 amu^½ Å in mass-weighted distance, and give 0.94 eV to phonons, which is more than that, so it gives off no light. An atom moves by 1.5 Å or more, so that distance is too long if a like site lies nearer. By the forces that set off that motion, the phonons' mean energy is 3 meV, and so the Huang–Rhys factor is 332. The two states' parabolas cross 0.05 eV up, which is the classical barrier to capture without light. Any error in HSE06's gap passes into these energies. This capture is at the level (+4/+3), 0.47 eV above the valence-band top and 0.50 eV below the conduction-band bottom. That isn't among the levels above, since the state at a charge of +3 misses being stable by 0.32 eV where it comes nearest. In that state, with one unpaired electron and 61% of the atoms' spin on two Se, one Se atom nearby moves 2.7 Å, into the empty site, and then has 3 Se at 2.43 to 2.68 Å.", "At a charge of 0 or above, the vacancy's holes can bond the anions around it in many ways. So further starting structures brought those anions together, or moved one towards the empty site. The most promising new structures, if any, were also relaxed in r²SCAN+rVV10, and count where it finds them clearly lower. A still lower one isn't ruled out. That near the valence-band top, and at so high a charge, (+4/+2) may not lie in the gap at all, given the error of the correction for the cell's size.", "With the Fermi level at the valence-band top, the formation energy is 2.08 eV at a charge of −1. By these runs that charge is never stable.", "The level (+4/+2) lies inside r²SCAN's own valence band, and would leave the gap if it moved with that edge to HSE06's. Only the nearest neighbours are listed, so longer bonds may be left out.", "The remaining notes are on the crystal's structure and ground state.", "In r²SCAN+rVV10, a gap as narrow as this crystal's is often half the real one, or less."], "on_the_method": {"known_error": "This sort of defect wasn't checked systematically, but donors' levels deeper than 0.1 eV were 0.4 eV from measured ones on average, and anion vacancies' 0.6 eV; formation energies were 0.5 eV off for Schottky and Frenkel pairs, nearly all in halides, and a like calculation of neutral oxygen vacancies was 0.8 eV off."}}, "run_times": {"this_property": ["Our DFT code, r²SCAN single point, 2 runs (6 atoms): 7 s (72 k-points) and 12 s (240 k-points) on 4 vCPUs (Intel Xeon 6975P-C).", "Our DFT code, r²SCAN single point with band energies, 2 runs (6 atoms, 135 k-points): 13 s (bands at 4 k-points) and 34 s (bands at 136 k-points) on 4 vCPUs.", "Our DFT code, HSE06 single point (6 atoms, 135 k-points): 59 s on 16 vCPUs (AMD EPYC).", "Our DFT code, r²SCAN single point with band energies (6 atoms, 135 k-points, bands at 4 k-points): 7 s on 4 vCPUs (AMD EPYC).", "Our DFT code, r²SCAN DFPT permittivity and Born charges with their ground state (6 atoms, 48 k-points): 3.3 min on 4 vCPUs (Intel Xeon 6975P-C).", "Our DFT code, r²SCAN DFPT Γ-point phonons with their ground state (6 atoms, 48 k-points): 7.2 min on 4 vCPUs (AMD EPYC).", "pydefect, finite-size charge corrections, 38 runs: 2 to 4 s each on 4 vCPUs, summing to 91 s.", "Its runs, timed or not, include those on the perfect crystal, and any on an element, but not those behind its hull of competing phases."]}}